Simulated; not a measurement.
{"formula": "CeCo3B2", "space_group": "P6/mmm", "property": "relaxed structure and ground state", "method": {"name": "revPBE", "program": "dft", "in_general": "The crystal is relaxed with density functional theory in a plane-wave PAW code, using revPBE, a GGA functional, with spin. DFT starts from a learned potential's guess (PET-MAD or PET-OMat) where that lies near the starting structure, and from the starting structure too where the guess goes far. A few collinear magnetic orders are tried wherever a moment survives, and the relaxation keeps the starting symmetry unless such an order lowers it. All this is at 0 K, for perfectly ordered crystals, without zero-point energy, spin–orbit coupling, a Hubbard U or long-range dispersion forces."}, "notes": ["Ce's 4f electrons are in the valence. Functionals often place such levels poorly, and we haven't tested revPBE on them."], "values": {"volume_Å3_per_atom": 11.22, "density_g_per_cm3": 8.35, "formation_energy_eV_per_atom": -0.471, "band_gap_eV": 0.0, "magnetic_order": "none"}, "structure": {"cell": {"a": 5.061, "c": 3.035}, "sites": [["Ce", "1a", 0, 0, 0], ["Co", "3g", 0.5, 0, 0.5], ["B", "2c", "1/3", "2/3", 0]], "relaxed_in": "revPBE", "starting_structure": "a measured one from the Crystallography Open Database", "before_relaxation": {"space_group": "P6/mmm", "cell": {"a": 5.061, "c": 3.038}, "sites": [["Ce", "1a", 0, 0, 0], ["Co", "3g", 0.5, 0, 0.5], ["B", "2c", "1/3", "2/3", 0]]}}, "measured": ["Measured at an unlisted temperature: a = 5.061 Å and c = 3.038 Å (Monatshefte für Chemie 104, 1623, 1973; COD 1510931). The relaxed volume is 0.1% smaller."], "notes_on_the_results": {"notes": ["Relaxed CeCo₃B₂: space group P6/mmm, 6 atoms in the primitive cell, 11.22 Å³ per atom, 8.35 g/cm³", "Neighbours: Ce has 6 B at 2.92 Å, 12 Co at 2.95 Å and 2 Ce at 3.03 Å. Co has 4 B at 2.11 Å, 4 Co at 2.53 Å and 4 Ce at 2.95 Å. B has 6 Co at 2.11 Å and 3 Ce at 2.92 Å [BCo₆Ce₃ tricapped trigonal prism].", "Formation energy: −0.471 eV per atom, from fcc Ce (space group Fm-3m), ferromagnetic hcp Co (space group P6_3/mmc) and α-rhombohedral B (space group R-3m).", "Magnetism: no moments. No lower state came from starting with parallel or opposed spins.", "Band gap (revPBE): none, so it is a metal. The density of states at the Fermi level, averaged over about 0.1 eV, is 0.48 per eV per atom."]}, "run_times": {"this_calculation": ["revPBE single point, 15 runs: from 2 s (6 atoms, 588 k-points, light settings) to 1.8 min (12 atoms, 288 k-points, spin-polarised, light settings) on 4 vCPUs, summing to 7.5 min.", "revPBE relaxation, 2 runs (6 atoms, 5 steps): 22 s (768 k-points) and 26 s (1,600 k-points) on 4 vCPUs.", "revPBE single point with band energies (6 atoms, 832 k-points, bands at 272 k-points): 8 s on 4 vCPUs (AMD EPYC).", "Together these used 34 vCPU-minutes."]}}